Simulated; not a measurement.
{"formula": "NaWO3", "space_group": "Pm-3m", "property": "Bader charges", "method": {"name": "r²SCAN+U (U = 3 eV on W), with Bader's analysis of the density", "program": "our DFT code", "known_error": "In our tests on over 100 crystals, our DFT code's and VASP's mean charges of an element differed by 0.01 e in the median, and by about 0.3 e at most, in perchlorates, where our DFT code's match a calculation with all the electrons."}, "notes": ["A Bader charge is not an oxidation state: in a salt it's usually smaller, and in an alloy it also counts how the atoms share the space.", "Our own script averages the atoms' charges, and gives any maximum of the density on a bond between two like atoms of a non-metal or metalloid to those atoms.", "Electrons between the atoms, as in an electride, count as an atom's unless the density has a maximum there.", "The values leave out spin–orbit coupling.", "The remaining notes are on the crystal's structure and ground state.", "The magnetic orders were compared without spin–orbit coupling, which is strong on W, and can change which is lowest.", "r²SCAN+U can choose the wrong magnetic order, or give one to a crystal that really has none.", "A U can give moments to a compound with one d electron that really has none, as it does the metal SrVO₃, and VO₂, whose ions really pair."], "caution": "The crystal's structure or ground state is in some doubt; see the notes after the results.", "values": {"mean_charges_e": {"Na": 0.91, "W": 2.88, "O": -1.26}, "mean_basin_volumes_Å3": {"Na": 8.6, "W": 9.4, "O": 13.6}}, "structure": {"cell": {"a": 3.886}, "sites": [["Na", "1a", 0, 0, 0], ["W", "1b", 0.5, 0.5, 0.5], ["O", "3c", 0, 0.5, 0.5]], "relaxed_in": "r²SCAN+U (U = 3 eV on W)", "starting_structure": "a calculated one from the Materials Project"}, "ground_state": {"method": "r²SCAN+U", "program": "our DFT code", "energy_above_hull_meV_per_atom": 23, "magnetic_order": "antiferromagnetic"}, "notes_on_the_results": {"notes": ["The remaining notes are on the crystal's structure and ground state.", "The lowest calculated mixture of competing phases rests on the fitted energy of W, with which that metal's compounds are usually off by 0.1 eV for each of its atoms, and seldom by over 0.3. Alloys and other metal-rich compounds of W are left out in r²SCAN+U, and one of them might lower the mixture.", "The crystal comes out as a metal with its U, which suits insulators: a U favours moments, and an order of charges or orbitals that would open a gap can be missed."]}, "run_times": {"this_property": ["Our DFT code, r²SCAN+U single point with Bader charges (20 atoms, 512 k-points, spin-polarised): 48 s on 16 vCPUs (AMD EPYC)."]}}